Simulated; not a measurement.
{"title": "ClF₃ breaking its Cl–F bond, on bare α-MoO₃(010)", "sort": "an etchant's dissociation", "process": "chemical etching, by neutral molecules or atoms in a vacuum, with no ions, light or solvent", "equation": "the surface + ClF₃(g) → ClF₂ (on 1 O) + F (on 1 Mo)", "notation": "A star marks an atom that is bound to the rest of the solid, a dot a dangling bond, and (g) one molecule or atom in the gas.", "surface": "bare α-MoO₃(010).", "molecules": ["ClF₃, chlorine trifluoride"], "series": [{"series": "A molecule breaks one of its bonds on a bare surface (the surface: bare α-MoO₃(010))", "what_changes": "the etchant", "here": "ClF₃"}, {"series": "A molecule breaks one of its bonds on a bare surface (the etchant: ClF₃)", "what_changes": "the surface and its site", "here": "bare α-MoO₃(010)"}], "method": {"slab": "The slab was cut from the bulk crystal, with one double layer of octahedra, of which the lower Mo and two in three of their O are held. For this record DFT relaxed all but the 27 held atoms of the slab's 72 (Mo₁₈O₅₄), in a periodic cell of 11.04 by 11.71 Å at 90° (1.29 nm²) that is 22.5 Å high.", "dft": "Plane-wave PAW DFT, with a cutoff of 570 eV (around which the plane waves fade out), a 2×2 mesh of k-points shifted from Γ by 0.5 and 0.5 of a step, Gaussian smearing of 0.01 eV and a dipole correction. Each gas is one molecule in a box, at the same cutoff. Structures were converged on r²SCAN+rVV10's own forces, to 0.03 eV/Å unless a doubt says otherwise, by our optimiser, in which a learned potential only chooses the next point. Each energy is then a single point with a search for lower electronic states, magnetic ones included. The values in HSE06-D3(BJ), rev-vdW-DF2, RPBE and ωB97M-V are such single points on r²SCAN+rVV10's structures, and not those methods' own minima or saddles. RPBE has no dispersion term, so can put a state that dispersion binds, as it does a large adsorbed molecule, far too high.", "search": "Paths were searched with the potential PET-MAD (PET-MAD-S 1.6, learned from r²SCAN without spin), with D3(BJ) added. From 12 choices of reacting atoms it relaxed 336 poses with the bonds half made, tried to climb from 54 of them to saddles, and drove the bonds from 30 other starts, and found 24 paths, repeats included. One of the lowest paths was then tried in DFT. Each saddle has a negative curvature in DFT, and was followed down on both sides. A lower path, or another reaction altogether, may exist. Any barrier between the gas and the path's start wasn't searched for in DFT. Beside those counts, a second search from 40 new starts, with another learned potential, offered DFT two further paths. The lowest product was sought from poses of the whole gas, and then by 535 relaxations in another learned potential, with the fragments set down at random sites or as in like cases' products. DFT relaxed 4 of the forms that those searches gave. The times that are listed leave out those searches' runs on the potentials. ", "zero_point_terms": "They are harmonic, from the vibrations of 8 atoms at and around the reacting bonds, with all the others held.", "warnings": "The optimiser's points go through the program's interface for dynamics, which can warn of a trajectory's energy whenever the search jumps to an unrelated structure. A real change of electronic state at a given structure shows against its single point, and is then listed as a doubt."}, "known_errors": ["This sort of step hasn't been checked against measurements. Where 17 saddles from the same search were set against experiments, mostly for small molecules on silicon and metals, r²SCAN+rVV10's energy from the gas was off by 0.38 eV on average (70% of their mean size), and too low in 16.", "In a random 44 steps with a whole barrier, a harder search from another seed moved that by a mean 0.04 eV (3%), and lowered no highest saddle by over 0.05 eV, but in two it found only a barrier 0.3 or 0.5 eV (5 or 48%) higher. Of eight with a partial or stray path, it lowered one by 1.05 eV (75% of those barriers' mean). Of 11 with no barrier, it gave a saddle in one. ", "Energies are electronic ones, extrapolated to no smearing, with no zero-point, thermal or entropy terms and no spin–orbit coupling. They hold for this slab and coverage, and the slab's size wasn't varied for this case.", "The usual search tries only some starts, at nearby pairs of sites, so for a dissociation it can miss a much easier route, such as an attack from another side or by a farther atom."], "doubts": ["The face's indices are those of the setting Pbnm. The slab is one sheet, which is too thin for a step that removes Mo.", "Some of these results are doubtful; see the notes after them."], "reacting_bonds": {"mechanism_searched": "One Cl–F bond parts. The halves were drawn towards open atoms of the surface, but are free to end anywhere, or to part further.", "site_and_mechanism": "with F drawn to O and Cl to O", "bonds_to_break": ["F74–Cl73"], "pairs_that_the_search_drew_together": ["O64–F74", "O67–Cl73"]}, "outcome": "One saddle was found on the path. The lowest product found with no other bond of the gas parted is another form of ClF₂ (on 1 O) + F (on 1 Mo). ", "values": [{"quantity": "barrier", "definition": "The energy of the saddle less that of the path's start.", "eV": {"r²SCAN+rVV10": 0.45, "HSE06-D3(BJ)": 0.73, "rev-vdW-DF2": 0.39, "RPBE": 0.69, "ωB97M-V": 0.84}, "agreement": "The slab's 4 methods with dispersion span 0.45 eV, or 100% of r²SCAN+rVV10's value.", "zero_point_term_to_add_eV": {"r²SCAN+rVV10": -0.01}}, {"quantity": "saddle's energy from the gas", "definition": "The energy of the saddle less that of the reactants apart. It's negative where the saddle lies below the gas's level.", "eV": {"r²SCAN+rVV10": 0.05, "HSE06-D3(BJ)": 0.51, "rev-vdW-DF2": 0.14, "RPBE": 0.99, "ωB97M-V": 0.5}, "agreement": "The slab's 4 methods with dispersion agree on the sign, and span 0.46 eV. RPBE, without dispersion, has the same sign as r²SCAN+rVV10.", "zero_point_term_to_add_eV": {"r²SCAN+rVV10": 0.02}}, {"quantity": "reverse barrier", "definition": "The energy of the saddle less that of the path's end.", "eV": {"r²SCAN+rVV10": 0.05, "HSE06-D3(BJ)": 0.11, "rev-vdW-DF2": 0.0, "RPBE": 0.02, "ωB97M-V": 0.1}, "agreement": "The slab's 4 methods with dispersion span 0.11 eV.", "zero_point_term_to_add_eV": {"r²SCAN+rVV10": -0.01}}, {"quantity": "largest rise", "definition": "Each method's own largest rise from one state to a later one, between the reactants and the products, among the states that it calculated. In r²SCAN+rVV10 it's from the path's start to the saddle.", "eV": {"r²SCAN+rVV10": 0.45, "HSE06-D3(BJ)": 0.73, "rev-vdW-DF2": 0.39, "RPBE": 0.99, "ωB97M-V": 0.84}, "agreement": "The slab's 4 methods with dispersion span 0.45 eV, or 100% of r²SCAN+rVV10's value.", "zero_point_term_to_add_eV": {"r²SCAN+rVV10": -0.01}}, {"quantity": "adsorption energy", "definition": "The energy of the path's start less that of the reactants apart. It's negative where the gas binds, before it reacts. Only places near the reacting sites were searched.", "eV": {"r²SCAN+rVV10": -0.4, "HSE06-D3(BJ)": -0.23, "rev-vdW-DF2": -0.25, "RPBE": 0.3, "ωB97M-V": -0.34}, "agreement": "The slab's 4 methods with dispersion agree on the sign, and span 0.17 eV, or 42% of r²SCAN+rVV10's value. RPBE, without dispersion, has the opposite sign to r²SCAN+rVV10.", "zero_point_term_to_add_eV": {"r²SCAN+rVV10": 0.02}}, {"quantity": "reaction energy", "definition": "The energy of the path's end less that of the reactants apart. It's negative where the step releases energy. The product is the minimum in which this path ends, and may not be the lowest.", "eV": {"r²SCAN+rVV10": 0.0, "HSE06-D3(BJ)": 0.4, "rev-vdW-DF2": 0.14, "RPBE": 0.97, "ωB97M-V": 0.4}, "agreement": "The slab's 4 methods with dispersion span 0.40 eV.", "zero_point_term_to_add_eV": {"r²SCAN+rVV10": 0.03}}, {"quantity": "reaction energy to the lowest product found", "definition": "The energy of the same bond's splitting, to the lowest product of a separate search over sites and conformers, which a learned potential proposed and DFT relaxed. No path to that product is given. This case's series take this value. In it Cl73 is bonded to O67, F76 and F75; F74 is bonded to Mo58. The lowest product also has Mo61–O67 formed, which its energy includes.", "eV": {"r²SCAN+rVV10": -0.6, "HSE06-D3(BJ)": -0.17, "rev-vdW-DF2": -0.43, "RPBE": 0.49, "ωB97M-V": -0.22}, "agreement": "The slab's 4 methods with dispersion agree on the sign, and span 0.43 eV, or 72% of r²SCAN+rVV10's value. RPBE, without dispersion, has the opposite sign to r²SCAN+rVV10."}], "rate_constants": {"about": "log₁₀ of rates in s⁻¹ over one saddle at one site, by harmonic transition-state theory. Each takes its method's energies, and r²SCAN+rVV10's quantum vibrations of the atoms that the zero-point terms cover, with those under 50 cm⁻¹ raised to that. The spread is that of the methods with dispersion. It isn't the whole error, since tunnelling, other paths, anharmonic motion and the other atoms' entropy are left out. None is given where a barrier is too low for the theory, or from a molecule that the method binds by under 3kT. They haven't been checked against measurements, and aren't rates of growth or etching.", "tables": [{"of": "From the gas over the saddle. It's for a free site and an ideal gas at 1 Torr, and holds while adsorbed molecules mostly desorb again. None is given where they would mostly fill the site.", "rates": [{"celsius": 25, "log10_per_second": {"r²SCAN+rVV10": -1.3, "HSE06-D3(BJ)": -9.0, "rev-vdW-DF2": -2.9, "RPBE": -17.1, "ωB97M-V": -9.0}, "spread_in_decades": 7.7}, {"celsius": 250, "log10_per_second": {"r²SCAN+rVV10": -0.6, "HSE06-D3(BJ)": -4.9, "rev-vdW-DF2": -1.4, "RPBE": -9.6, "ωB97M-V": -4.9}, "spread_in_decades": 4.3}, {"celsius": 600, "log10_per_second": {"r²SCAN+rVV10": 0.0, "HSE06-D3(BJ)": -2.6, "rev-vdW-DF2": -0.5, "RPBE": -5.4, "ωB97M-V": -2.6}, "spread_in_decades": 2.6}]}, {"of": "From the path's start over the saddle. The molecule can desorb instead, so this doesn't rank gases by how readily they react.", "rates": [{"celsius": 25, "log10_per_second": {"r²SCAN+rVV10": 4.0, "HSE06-D3(BJ)": -0.8, "rev-vdW-DF2": 5.0, "RPBE": null, "ωB97M-V": -2.7}, "spread_in_decades": 7.7}, {"celsius": 250, "log10_per_second": {"r²SCAN+rVV10": 7.2, "HSE06-D3(BJ)": 4.5, "rev-vdW-DF2": 7.7, "RPBE": null, "ωB97M-V": 3.4}, "spread_in_decades": 4.3}, {"celsius": 600, "log10_per_second": {"r²SCAN+rVV10": 8.9, "HSE06-D3(BJ)": null, "rev-vdW-DF2": null, "RPBE": null, "ωB97M-V": 6.6}}]}, {"of": "Backwards from the path's end over the saddle.", "rates": [{"celsius": 25, "log10_per_second": {"r²SCAN+rVV10": 11.6, "HSE06-D3(BJ)": 10.6, "rev-vdW-DF2": null, "RPBE": null, "ωB97M-V": 10.7}}, {"celsius": 250, "log10_per_second": {"r²SCAN+rVV10": 11.9, "HSE06-D3(BJ)": 11.4, "rev-vdW-DF2": null, "RPBE": null, "ωB97M-V": 11.4}}, {"celsius": 600, "log10_per_second": {"r²SCAN+rVV10": 12.1, "HSE06-D3(BJ)": 11.8, "rev-vdW-DF2": null, "RPBE": null, "ωB97M-V": 11.8}}]}]}, "notes": ["HSE06-D3(BJ)'s values are less sure, since the program warned of the surface before the step, the path's start, the saddle and the path's end (dispersion reference change).", "D3's coefficients for Mo switch near these structures, by a step of about 0.15 eV for each such atom, so HSE06-D3(BJ)'s values, and any that build on them, are less sure."], "states": {"about": "All of these are r²SCAN+rVV10's, unless a key names another method. An atom's number is its place in the cell, and a bonded neighbour is any atom within about 1.3 times the sum of the covalent radii, which at a saddle can be a mere contact. Energies count from the surface before the step, with any arriving gas far away. An imaginary wavenumber is from DFT's curvature along a direction that the optimiser's model gave, so its size is a lower limit. A slab's gap and edges are those of the whole thin slab at its k-points, surface states and underside included, so they aren't the material's own. Those points omit Γ, so they can overstate even the slab's gap, and serve only to compare states. Where a molecule has no bound empty level, its LUMO is a state of its box. The dipole is the whole cell's, and is positive where its positive end is on top.", "in_order": [{"state": "the surface before the step", "is": "a minimum", "bonded_neighbours_Å": {"O64": "Mo55 1.67", "O67": "Mo58 1.67"}, "bader_charges_e": {"O64": -0.7, "O67": -0.7}, "gap_eV": {"r²SCAN+rVV10": 2.61, "HSE06-D3(BJ)": 3.59}, "band_edges_from_the_vacuum_eV": {"r²SCAN+rVV10": {"highest_filled": -9.01, "lowest_empty": -6.4}, "HSE06-D3(BJ)": {"highest_filled": -9.74, "lowest_empty": -6.15}}, "dipole_e_Å": 0.0}, {"state": "the arriving gas", "is": "a molecule of ClF₃", "lengths_Å": {"F74–Cl73": 1.71}, "bonded_neighbours_Å": {"Cl73": "F75 1.61, F74 1.71, F76 1.71", "F74": "Cl73 1.71"}, "bader_charges_e": {"Cl73": 1.31, "F74": -0.47}, "homo_lumo_gap_eV": {"r²SCAN+rVV10": 3.45, "HSE06-D3(BJ)": 5.12}}, {"state": "the path's start", "is": "a minimum", "energy_eV": -0.4, "lengths_Å": {"F74–Cl73": 1.76, "O64–F74": 2.79, "O67–Cl73": 2.7}, "bonded_neighbours_Å": {"O64": "Mo55 1.66", "O67": "Mo58 1.68", "Cl73": "F75 1.61, F76 1.70, F74 1.76", "F74": "Cl73 1.76"}, "bader_charges_e": {"O64": -0.7, "O67": -0.75, "Cl73": 1.32, "F74": -0.53, "sum over the atoms from the gas": -0.02}, "gap_eV": {"r²SCAN+rVV10": 2.37, "HSE06-D3(BJ)": 3.59}, "dipole_e_Å": 0.02}, {"state": "the saddle", "is": "a saddle", "energy_eV": 0.05, "lengths_Å": {"F74–Cl73": 2.07, "O64–F74": 2.7, "O67–Cl73": 2.05}, "imaginary_wavenumber_per_cm": 38, "bonded_neighbours_Å": {"O64": "Mo55 1.66", "O67": "Mo58 1.76, Cl73 2.05", "Cl73": "F76 1.64, F75 1.66, F74 2.07, O67 2.05", "F74": "Cl73 2.07, Mo58 2.16"}, "bader_charges_e": {"O64": -0.7, "O67": -0.78, "Cl73": 1.27, "F74": -0.62, "sum over the atoms from the gas": -0.12}, "gap_eV": {"r²SCAN+rVV10": 2.59, "HSE06-D3(BJ)": 3.57}, "dipole_e_Å": 0.23, "other_bonds_since_the_reactants": "Mo58–F74 formed"}, {"state": "the path's end", "is": "a minimum", "energy_eV": 0.0, "lengths_Å": {"F74–Cl73": 2.32, "O64–F74": 2.7, "O67–Cl73": 1.89}, "bonded_neighbours_Å": {"O64": "Mo55 1.66", "O67": "Mo58 1.82, Cl73 1.89", "Cl73": "F76 1.61, F75 1.70, O67 1.89", "F74": "Mo58 2.00"}, "bader_charges_e": {"O64": -0.7, "O67": -0.78, "Cl73": 1.27, "F74": -0.64, "sum over the atoms from the gas": -0.17}, "gap_eV": {"r²SCAN+rVV10": 2.57, "HSE06-D3(BJ)": 3.55}, "dipole_e_Å": 0.13, "other_bonds_since_the_reactants": "Mo58–F74 formed"}]}, "structures": {"about": "Positions in Å of the reacting groups and the atoms that hold them, with the vacuum along +z. The minima and saddles are r²SCAN+rVV10's. The slab is periodic in its plane, so two bonded atoms may be printed a cell apart.", "the path's start": "Mo55 0.91 0.29 10.57; Mo58 4.60 0.29 10.56; O64 0.84 0.07 12.22; O67 4.66 0.09 12.23; Cl73 3.51 1.70 14.06; F74 2.73 2.10 12.53; F75 2.61 2.85 14.73; F76 4.20 1.39 15.58", "the saddle": "Mo55 0.86 0.28 10.57; Mo58 4.52 0.33 10.59; O64 0.72 0.08 12.22; O67 5.14 -0.06 12.19; Cl73 4.23 1.02 13.68; F74 3.13 1.28 11.95; F75 3.30 1.95 14.69; F76 5.33 0.60 14.84", "the path's end": "Mo55 0.87 0.28 10.56; Mo58 4.51 0.32 10.61; O64 0.74 0.08 12.21; O67 5.34 -0.08 12.18; Cl73 4.69 0.66 13.79; F74 3.26 1.01 12.00; F75 4.20 1.29 15.29; F76 6.05 0.10 14.46"}, "notes_on_the_results": {"doubts": ["The program warned of the lowest product in HSE06-D3(BJ) (dispersion reference change)."]}, "run_times": ["search for the step's paths with the learned potential PET-MAD and D3(BJ), 2 runs (76 atoms): 3,064 to 3,869 s each on 16 vCPUs (AMD EPYC, Intel Xeon).", "starts for a second search with the learned potential PET-MAD and D3(BJ), 2 runs (76 atoms): 162 to 226 s each on 8 vCPUs (AMD EPYC, Intel Xeon).", "searches for saddles and their ends with a learned potential, and not DFT, 2 runs (76 atoms): 23 to 98 s each on one shared H100.", "single points on a second search's paths with the learned potential PET-MAD and D3(BJ), 2 runs (76 atoms): 51 to 63 s each on 4 vCPUs (AMD EPYC).", "r²SCAN+rVV10 relaxation, with the learned potential PET-MAD choosing the steps, 14 runs (72 to 76 atoms): 108 to 696 s each on 16 vCPUs (AMD EPYC, AMD EPYC 9755, Intel Xeon).", "r²SCAN+rVV10 single point, with a search for lower electronic states, 21 runs (72 to 76 atoms): 152 to 425 s each on 16 vCPUs (AMD EPYC, AMD EPYC 9755, Intel Xeon, Intel Xeon 6975P-C).", "r²SCAN+rVV10 relaxation of a molecule in the DFT code, with the learned potential PET-MAD choosing the steps (4 atoms): 16 s on 8 vCPUs (AMD EPYC).", "r²SCAN+rVV10 single point of a molecule in the DFT code, with a search for lower electronic states (4 atoms): 16 s on 8 vCPUs (AMD EPYC).", "r²SCAN+rVV10 search for saddles and their ends in the DFT code, with the learned potential PET-MAD choosing the steps, 2 runs (76 atoms): 9,769 to 16,781 s each on 16 vCPUs (AMD EPYC, Intel Xeon).", "search for the lowest product with the learned potential PET-MAD and D3(BJ) (76 atoms): 537 s on 16 vCPUs (AMD EPYC).", "rev-vdW-DF2 single point of a molecule in the DFT code, with a search for lower electronic states (4 atoms): 15 s on 8 vCPUs (AMD EPYC).", "RPBE single point of a molecule in the DFT code, with a search for lower electronic states (4 atoms): 6 s on 8 vCPUs (AMD EPYC).", "HSE06-D3(BJ) single point of a molecule in the DFT code, with a search for lower electronic states (4 atoms): 34 s on 8 vCPUs (Intel Xeon).", "ωB97M-V single point of a molecule in the DFT code, with a search for lower electronic states (4 atoms): 63 s on 8 vCPUs (Intel Xeon).", "rev-vdW-DF2 single point, with a search for lower electronic states, 4 runs (72 to 76 atoms): 57 to 169 s each on 16 vCPUs (AMD EPYC, AMD EPYC 9755, Intel Xeon).", "RPBE single point, with a search for lower electronic states, 4 runs (72 to 76 atoms): 45 to 126 s each on 16 vCPUs (AMD EPYC, AMD EPYC 9755, Intel Xeon).", "HSE06-D3(BJ) single point, with a search for lower electronic states, 3 runs (72 to 76 atoms): 884 to 1,857 s each on 16 vCPUs (AMD EPYC, AMD EPYC 9755, Intel Xeon).", "ωB97M-V single point, with a search for lower electronic states, 3 runs (72 to 76 atoms): 2,098 to 4,801 s each on 16 vCPUs (AMD EPYC, Intel Xeon).", "r²SCAN+rVV10 force constants by finite differences in the DFT code, 10 runs (72 to 76 atoms): 330 to 1,311 s each on 16 vCPUs (AMD EPYC, AMD EPYC 9755, Intel Xeon, Intel Xeon 6975P-C).", "r²SCAN+rVV10 force constants by finite differences in the DFT code (4 atoms): 137 s on 8 vCPUs (Intel Xeon).", "HSE06-D3(BJ) single point, with a search for lower electronic states (76 atoms): 28 s on one H100.", "ωB97M-V single point, with a search for lower electronic states (76 atoms): 58 s on one H100.", "rev-vdW-DF2 single points on 3 structures in the DFT code, with a search for lower electronic states, 2 runs (76 atoms): 408 to 409 s each on 16 vCPUs (AMD EPYC 9755, Intel Xeon).", "RPBE single points on 3 structures in the DFT code, with a search for lower electronic states, 2 runs (76 atoms): 248 to 301 s each on 16 vCPUs (AMD EPYC 9755, Intel Xeon).", "HSE06-D3(BJ) single points on 3 structures in the DFT code, with a search for lower electronic states, 2 runs (76 atoms): 83 to 108 s each on one H100.", "ωB97M-V single points on 3 structures in the DFT code, with a search for lower electronic states, 2 runs (76 atoms): 186 to 203 s each on one H100.", "r²SCAN+rVV10 search for a saddle and its ends in the DFT code, with the learned potential PET-MAD choosing the steps (76 atoms): 666 s on 16 vCPUs (AMD EPYC 9755)."]}